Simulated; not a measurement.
{"step": "Al(CH3CH(CH2)CH3)2(CH3CH(CH3)O)* → Al(CH3CH(CH2)CH3)2* + CH3CH(CH3)O*", "abbreviations": {"CH3CH(CH2)CH3": "isobutyl, C4H9"}, "face": "Al₃Ti(110)", "about": "Part of a network of reactions for the thermal atomic layer deposition of Al3Ti on itself. The slab was cut from the crystal at rev-vdW-DF2's lattice (a = 3.833, c = 8.610 Å), and is 8.1 Å thick, with its lowest 57% of atoms held and Al outermost. In rev-vdW-DF2 it had the lowest surface energy of 23 endings of 9 low-index faces that aren't polar, each in its smallest cell, at chemical potentials midway between those of the film's equilibria with its two neighbouring solids. In rev-vdW-DF2's tests of this slab with Cl, CO and an adatom, a finer k-mesh than the energies' moved an energy of adsorption by up to 0.03 eV (1.9%), a wider cell (where the site was the same) by 0.007 eV (0.5%), and more held layers by 0.07 eV (4.5%), where the percentages are of those energies' mean size.", "method": "Plane-wave PAW DFT in our DFT code. rev-vdW-DF2 made the structures and vibrations, from starts that learned potentials proposed, and r²SCAN+rVV10, optB88-vdW and RPBE are single points on those structures. optB88-vdW is close kin to rev-vdW-DF2, so their agreement shows little, and RPBE has no dispersion, so it binds large fragments too weakly. A star marks what is adsorbed. Each fragment is alone in its cell on a clean face, where a film that grows is crowded and rough. Energies are electronic, with no zero-point energy unless they say so. The slab is Al88Ti24, with its lowest 64 atoms held, in a cell of 1.87 nm² by 27.5 Å, with a dipole correction. Its k-mesh is 2×2 shifted for structures and 2×2 shifted for energies, which are extrapolated from a Gaussian smearing of 0.2 eV. Each energy had a search for lower electronic states. rev-vdW-DF2's also tested for a magnet, and the other methods have spin only where it found one. Wavenumbers are with the slab held still, so by the reduced mass the stretch of a bond to one of its atoms is too low, by up to about half where that atom is much the lighter. Reactants and products are each at their lowest found, and apart, from runs that aren't among those timed here. Free molecules and solids were relaxed in rev-vdW-DF2 too, in cells and meshes of their own, and each method has one cutoff for them and the slab. Atoms count as bonded within 1.22 times the sum of their covalent radii plus 0.1 Å, and hollows of different stacking aren't told apart.", "search": "The learned potential PET-MAD began 18 scans and 40 guesses with the bonds half made, and refined the lowest, which it also tried at 24 other places. Another learned potential climbed from 32 copies of the lowest tops. DFT tried 5 of the lowest paths, and a lower one may exist. Moves between sites and conformers are taken to be faster than the step. One calculator jumped between all these structures, which is the likely cause of any warning on its trajectory's energy.", "known_errors": ["Against 15 barriers of small molecules on Ru, Rh, Ir and NiAl, derived from measurements (three are those of functionals that match molecular beams, one of them RPBE), the mean absolute error was 0.41 eV (46% of the mean size) in rev-vdW-DF2, 0.50 (55%) in r²SCAN+rVV10, 0.35 (39%) in optB88-vdW and 0.16 (18%) in RPBE. On average rev-vdW-DF2 put the 7 from the gas 0.56 eV (77%) too low, the 5 splittings on the surface 0.29 eV (31%) too low and the 3 recombinations 0.28 eV (22%) too high. In rev-vdW-DF2, 29 differences between them of over 0.2 eV (0.87 on average) were 58% off, and 86% had the right sign. So rev-vdW-DF2 missed our pass mark (0.2 eV and 25%, with differences under 50% off and 85% right in sign). RPBE met it. Trends between faces are barely tested. No measured case had a halogen, a precursor or a large ligand, or was on Mo or a silicide.", "In all 26 whole reactions that were checked against tabulated enthalpies (of metal halides, carbonyls and RuO₄), all four methods put the way from the gaseous precursor to the film too far uphill, by a mean 1.6 to 1.9 eV a molecule (47% to 57% of the mean size). Their spread doesn't show this error, and how it's shared among the steps is unknown.", "A random 162 steps were searched again on PET-MAD alone, about three times as hard and from another seed. In rev-vdW-DF2 its top was over 0.1 eV lower (about 14% of a typical barrier) in 24, and that much higher in 11. Only 10 of the lower ones were converged saddles that lead to the products, and those were at most 0.5 eV lower.", "As a test of the program alone, VASP made r²SCAN+rVV10 single points on the same structures for 1099 steps of smaller fragments without spin. Its barriers differed from our DFT code's by a mean 0.004 eV (0.6% of their mean size), and by at most 0.03."], "outcome": "The top is a saddle that was converged on DFT's forces, with a negative curvature along its mode. DFT relaxations from its two sides gave the structures before and after it. Those could stop at 0.05 eV/Å, so either may be a shelf and no true minimum.", "top_above_the_reactants_eV": {"rev-vdW-DF2": 0.67, "r²SCAN+rVV10": 0.67, "optB88-vdW": 0.73, "RPBE": 0.63, "range": "0.10 eV, 15% of their mean size (0.06 eV without RPBE)"}, "top_above_the_free_molecule_eV": {"rev-vdW-DF2": -1.32, "r²SCAN+rVV10": -1.41, "optB88-vdW": -1.38, "RPBE": 0.32, "range": "1.73 eV, 156% of their mean size (0.09 eV without RPBE)", "signs": "differ, but only by RPBE's"}, "reaction_energy_eV": {"rev-vdW-DF2": 0.16, "r²SCAN+rVV10": 0.14, "optB88-vdW": 0.22, "RPBE": -0.09, "range": "0.31 eV, 203% of their mean size (0.08 eV without RPBE)", "signs": "differ, but only by RPBE's"}, "rates": {"about": "By transition-state theory, at kT/h over the highest in free energy of the top and the two sides, with no tunnelling, diffusion or count of equivalent paths. Where two fragments meet, a constant is per site, and is to be multiplied by both coverages. The adsorbate's atoms vibrate harmonically on a rigid slab, with imaginary modes and those under 50 cm⁻¹ raised to that, which understates the entropy of what is loosely bound.", "°C": [200, 300, 400], "forward": {"rev-vdW-DF2_zero_point_change_to_the_top_eV": -0.02, "rev-vdW-DF2_prefactor_over_the_top_at_300_°C_per_s": "1.9e+12", "log10_rate_constant_per_s": {"rev-vdW-DF2": [5.3, 6.5, 7.4], "r²SCAN+rVV10": [5.3, 6.6, 7.4], "optB88-vdW": [4.6, 6.0, 7.0], "RPBE": [5.7, 6.9, 7.7], "range": [1.1, 0.9, 0.7], "range_without_RPBE": [0.7, 0.6, 0.4]}}, "backward": {"rev-vdW-DF2_zero_point_change_to_the_top_eV": -0.01, "rev-vdW-DF2_prefactor_over_the_top_at_300_°C_per_s": "9.6e+11", "log10_rate_constant_per_s": {"rev-vdW-DF2": [6.6, 7.6, 8.2], "r²SCAN+rVV10": [6.4, 7.4, 8.1], "optB88-vdW": [6.6, 7.5, 8.2], "RPBE": [4.4, 5.7, 6.6], "range": [2.2, 1.9, 1.6], "range_without_RPBE": [0.2, 0.2, 0.1]}}, "from_the_gas": {"about": "Of an ideal gas that is trapped at every collision, and then either leaves or takes this step, on 15 sites a nm².", "collisions_per_site_and_s_at_10_Pa": [5700.0, 5200.0, 4800.0], "log10_chance_per_collision": {"rev-vdW-DF2": [0.0, 0.0, 0.0], "r²SCAN+rVV10": [0.0, 0.0, 0.0], "optB88-vdW": [0.0, 0.0, 0.0], "RPBE": [-10.4, -9.7, -9.2], "range": [10.4, 9.7, 9.2], "range_without_RPBE": [0.0, 0.0, 0.0]}}}, "in_rev-vdW-DF2": {"apart": {"Al(CH3CH(CH2)CH3)2(CH3CH(CH3)O)*": "Al to 2 Al and 1 Ti; O to 1 Al", "Al(CH3CH(CH2)CH3)2*": "Al to 4 Al and 1 Ti", "CH3CH(CH3)O*": "O to 2 Al"}, "along_the_path": {"before": {"eV_against_the_top_on_the_structures_mesh": -0.45, "parting_Al1–O38_Å": 1.92, "bonded": "Al to 3 Al and 1 Ti; C to 1 Al; H to 1 Al; O to 1 Al"}, "top": {"eV_against_the_top_on_the_structures_mesh": 0.0, "parting_Al1–O38_Å": 3.14, "bonded": "Al to 3 Al and 1 Ti; C to 1 Al; O to 1 Al"}, "after": {"eV_against_the_top_on_the_structures_mesh": -0.37, "parting_Al1–O38_Å": 3.98, "bonded": "Al to 3 Al and 1 Ti; C to 1 Al; O to 2 Al"}}, "at_the_top": {"bonds_to_the_slab_Å": {"Al1–Al(s)": [2.63, 2.81, 3.05], "Al1–Ti(s)": [2.71], "C15–Al(s)": [2.25], "O38–Al(s)": [1.8]}, "own_bonds_Å": {"Al1–C2": 1.99, "C2–C5": 1.54, "C5–C7": 1.53, "C5–C11": 1.53, "Al1–C15": 2.23, "C15–C18": 1.55, "C18–C20": 1.53, "C18–C24": 1.53, "C28–C32": 1.52, "C32–C34": 1.52, "C32–O38": 1.44}, "bader_charge_e": -1.35, "bader_charges_e": {"Al1": 1.1, "C2": -0.66, "C5": 0.09, "C7": 0.01, "C11": 0.03, "C15": -0.84, "C18": 0.08, "C20": 0.02, "C24": 0.01, "C28": 0.01, "C32": 0.49, "C34": 0.03, "O38": -1.35}, "work_function_eV": {"clean": 4.31, "with_it": 4.0}, "d_band_centre_of_the_bonded_atoms_when_clean_eV": 1.23, "largest_move_of_a_slab_atom_Å": 0.17, "wavenumbers_cm-1": "91i 33 40 43 46 60 65 72 86 92 97 116 130 139 149 176 196 223 237 238 241 250 256 273 279 305 350 375 377 386 400 415 436 487 551 555 608 633 794 810 816 895 898 903 912 917 928 933 941 941 982 994 1043 1047 1092 1121 1142 1145 1146 1151 1160 1186 1190 1293 1298 1304 1313 1318 1329 1340 1343 1345 1359 1360 1362 1368 1379 1420 1424 1425 1426 1434 1436 1437 1444 1447 1448 1449 1452 2808 2830 2845 2884 2895 2908 2909 2911 2920 2925 2926 2931 2945 2963 2969 2986 2988 2989 2991 2996 2997 2997 3000 3004 3009", "structure_Å": "Al1 0.00 0.00 1.43; C2 0.30 -1.18 3.00; H3 0.62 -2.15 2.57; H4 -0.71 -1.37 3.42; C5 1.26 -0.83 4.15; H6 0.97 0.15 4.57; C7 2.71 -0.73 3.66; H8 3.03 -1.69 3.21; H9 3.40 -0.50 4.49; H10 2.84 0.05 2.89; C11 1.16 -1.86 5.28; H12 1.82 -1.61 6.12; H13 1.44 -2.86 4.91; H14 0.13 -1.92 5.67; C15 0.15 2.01 2.39; H16 0.45 3.06 2.20; H17 1.09 1.60 2.82; C18 -0.93 2.06 3.50; H19 -1.19 1.02 3.79; C20 -0.39 2.77 4.74; H21 -1.13 2.76 5.56; H22 -0.17 3.83 4.51; H23 0.53 2.31 5.11; C24 -2.23 2.72 3.03; H25 -2.98 2.74 3.84; H26 -2.04 3.77 2.74; H27 -2.67 2.19 2.17; C28 -3.39 -2.53 3.19; H29 -3.06 -3.18 2.37; H30 -2.52 -2.32 3.84; H31 -4.14 -3.08 3.78; C32 -3.99 -1.24 2.65; H33 -4.89 -1.50 2.06; C34 -4.40 -0.28 3.76; H35 -5.14 -0.75 4.42; H36 -3.52 0.01 4.36; H37 -4.85 0.64 3.34; O38 -3.07 -0.56 1.77; Ti(s) -0.15 -0.28 -1.27; Al(s) -2.54 -1.09 0.14; Al(s) 2.30 0.56 -0.09; Al(s) 0.06 2.31 0.16"}}, "notes": ["Whatever has over nine atoms other than H is in a wider cell than the rest. Each energy is taken against its own cell's clean slab.", "No barrier was sought between the gas and its adsorbed state."], "run_times": ["a search for a fragment's poses with the learned potential PET-MAD (150 atoms): 1,498 s on 16 vCPUs (AMD EPYC).", "a search for a step's saddles with the learned potential PET-MAD (150 atoms): 2,663 s on 16 vCPUs (Intel Xeon).", "rev-vdW-DF2 search for a saddle and its ends in our DFT code, with the learned potential PET-MAD choosing the steps, 2 runs (150 atoms): 727 to 1,655 s each on 16 vCPUs (AMD EPYC).", "rev-vdW-DF2 relaxation of a slab in our DFT code (112 atoms): 39 s on 16 vCPUs (AMD EPYC).", "rev-vdW-DF2 single point on a slab in our DFT code, with a search for lower electronic states, 3 runs (112 to 150 atoms): 21 to 206 s each on 16 vCPUs (AMD EPYC).", "r²SCAN+rVV10 single point on a slab in our DFT code, with a search for lower electronic states, 2 runs (112 to 150 atoms): 121 to 183 s each on 16 vCPUs (AMD EPYC, Intel Xeon).", "optB88-vdW single point on a slab in our DFT code, with a search for lower electronic states, 2 runs (112 to 150 atoms): 41 to 43 s each on 16 vCPUs (AMD EPYC).", "RPBE single point on a slab in our DFT code, with a search for lower electronic states, 2 runs (112 to 150 atoms): 27 to 105 s each on 16 vCPUs (AMD EPYC, Intel Xeon).", "searches for saddles and their ends with a learned potential, and not DFT (150 atoms): 24 s on one shared H100.", "rev-vdW-DF2 force constants of an adsorbate by finite differences in our DFT code, 7 runs (150 atoms): 699 to 3,738 s each on 16 vCPUs (AMD EPYC, Intel Xeon)."]}